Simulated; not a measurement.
{"material": "amorphous SiO₂/largely crystalline HfO₂ with an oxide layer of 75% Al and 25% Nb", "family": "dipole layers between amorphous silica and largely crystalline hafnia", "design": {"dopant": "Nb", "codopant": "Al", "share": 75}, "added_cations_1e14_per_cm2": {"Al": 5.44, "Nb": 1.81}, "method": "Learned potentials made this structure. NEP89 quenched the two films, and PET-MAD relaxed them, and then, with every mass set to 25 u, melted the middle of the stack at 5000 K, held it at 3200 K for 4.5 ps, cooled it to 1400 K in 9 ps and then to 100 K, and relaxed it. r²SCAN at 500 eV (PAW, Γ point, dipole correction) then relaxed it for up to 12 steps, towards 0.12 eV/Å. Atoms tagged 0 stayed where the potentials put them, and those tagged 2 moved as one body. The undoped stacks' and crystalline oxides' values were calculated beforehand in the DFT code, with the same PAW files. A threshold shift is the vacuum step of a blank, which is the same stack with a layer of HfO₂, less this stack's.", "check_against_measurements": "This method missed its check: for six elements, differences between mean shifts were 0.32 V off, where 0.25 was allowed and predicting no change gives 0.44. That supports a large change's direction, and not its size. The other quantities are unchecked. Measured with Al alone, in other stacks: +40 mV for each 10¹⁴/cm² (Suarez-Segovia et al., IEEE Electron Device Letters), and +0.12 V for 0.56 nm of its oxide (Zheng et al., IEEE Transactions on Electron Devices, 2022). No measured shift was compared for Nb.", "limits": "There is no silicon channel, gate metal or fixed charge, and the layer was put at the interface by hand. The potentials have no explicit long-range electrostatics. PET-MAD's energies favour large dipoles more than r²SCAN's do, so it probably exaggerates differences between layers. The slab's free faces can set its gap. The melt's height is fixed by an assumed volume for each oxide, which the added thickness mostly repeats.", "note": "This is one small glass. Its step scatters from glass to glass by 0.6 to 1.2 V, depending on the layer, so only the mean of many is a prediction. A state's shares are as the DFT code divides it among the atoms, and another division would give other shares.", "zero_of_the_shifts": "The blank only adds HfO₂ to HfO₂, which should shift nothing, yet its vacuum step lies 0.26 ± 0.05 V from that of the stack with no layer, for an unknown cause. So the zero of these shifts is unsure by about that much, and those from the blank were mostly more negative than the measured ones.", "threshold_shift_of_all_cells_V": {"mean": 0.291, "standard_error": 0.074, "cells": 128, "mean_from_the_stack_with_no_layer": 0.556}, "r2SCAN": {"vacuum_step_hafnia_less_silica_eV": -1.992, "slab_gap_eV": 3.757, "highest_filled_state_shares": {"O": 0.95, "Si": 0.03, "Hf": 0.0, "Nb": 0.0, "Al": 0.02}, "lowest_empty_state_shares": {"O": 0.34, "Si": 0.01, "Hf": 0.04, "Nb": 0.61, "Al": 0.01}, "threshold_shift_V": 0.366, "largest_force_left_eV_per_angstrom": 0.095, "dopants": {"Al": {"effective_coordination_number": 3.83, "oxygen_bond_angstrom": 1.789, "share_of_its_oxygens_on_Si": 0.42, "share_of_its_oxygens_on_Hf": 0.47}, "Nb": {"effective_coordination_number": 4.0, "oxygen_bond_angstrom": 1.86, "share_of_its_oxygens_on_Si": 0.29, "share_of_its_oxygens_on_Hf": 0.29}}, "Si_O_Si_bridges": 43, "oxygens_on_one_Si": 10, "O_O_bonds": 0}, "structure_from_the_learned_potentials": {"cell_angstrom": [10.5, 10.5, 29.0], "elements": "O Si O O O O O O O O O O O Si Si Si O O Si Si O O O O Si Si O Si Si O Si O Si O O O O Si O Si Si O O O Si O O O O O Si O O O O O O O Si O Si O Si O O Si Si Si Si O O O O Hf O O O Hf O O O Hf O O Hf O O Hf Hf O O Hf O O O O Hf O O O O Hf Hf O Hf O Hf Hf O Hf O O O Hf O O Hf O O Hf O O O Hf Hf O Hf O O O O Hf Hf O O Hf O O O O O Hf O O O O O O O O O Nb Al Al O Nb O O O O Al Al Al O Al O", "tags": "1001100011101111001100100000111001101100011111010110100111100001110011001211212221112211222111111221212222212112122211212211211122122112211122211111111111111111111111", "positions_angstrom": [[8.255, 9.161, 11.997], [8.002, 7.991, 6.169], [7.133, 3.147, 7.54], [7.78, 6.71, 9.685], [1.254, 5.087, 10.451], [8.863, 3.274, 5.632], [6.727, 7.056, 5.783], [1.797, 2.548, 8.619], [9.988, 7.093, 11.378], [4.729, 2.619, 11.904], [3.484, 6.023, 11.159], [3.029, 1.208, 6.705], [0.561, 9.446, 11.778], [6.683, 9.554, 12.254], [9.916, 3.035, 12.004], [3.1, 6.066, 12.73], [7.755, 9.486, 5.508], [6.931, 1.698, 5.284], [5.25, 3.426, 10.578], [1.022, 1.91, 14.459], [6.109, 5.636, 7.916], [7.339, 0.576, 7.644], [0.009, 2.561, 10.598], [2.779, 5.827, 8.521], [5.842, 5.8, 6.328], [6.678, 1.872, 8.411], [9.803, 2.257, 8.088], [6.895, 0.259, 6.085], [4.505, 8.985, 9.77], [1.465, 6.231, 12.805], [0.388, 5.775, 11.664], [10.271, 7.116, 8.3], [10.006, 3.238, 6.77], [2.992, 9.161, 10.453], [6.486, 2.46, 9.942], [5.298, 10.439, 6.087], [5.964, 4.956, 10.481], [7.546, 1.803, 13.404], [10.113, 4.796, 7.216], [2.876, 5.554, 6.921], [8.895, 7.682, 8.959], [6.662, 0.575, 12.801], [8.561, 2.22, 12.207], [5.622, 9.511, 10.955], [9.669, 8.689, 11.343], [2.389, 0.884, 11.758], [8.03, 8.326, 7.754], [3.795, 3.806, 9.859], [1.516, 6.285, 6.336], [6.33, 8.523, 13.542], [1.765, 10.212, 10.868], [4.183, 9.732, 8.253], [6.734, 3.129, 13.792], [0.881, 2.665, 6.12], [4.234, 6.1, 6.198], [9.368, 8.966, 9.794], [3.986, 7.268, 13.355], [3.491, 4.753, 13.533], [2.832, 5.12, 9.972], [3.01, 3.944, 6.728], [10.464, 6.344, 6.877], [6.355, 4.455, 5.513], [4.367, 0.51, 7.291], [9.79, 4.65, 12.06], [0.938, 0.347, 9.589], [6.226, 6.206, 9.438], [2.219, 2.569, 7.039], [7.271, 3.165, 5.928], [0.459, 1.878, 9.23], [5.156, 7.492, 9.501], [9.401, 7.14, 5.87], [5.075, 1.674, 8.193], [9.077, 9.418, 18.693], [9.225, 10.138, 23.289], [2.258, 9.981, 17.983], [0.633, 10.135, 19.873], [5.724, 8.675, 21.895], [9.22, 5.752, 19.567], [2.224, 0.898, 21.709], [2.225, 3.423, 21.897], [7.475, 0.932, 23.664], [7.451, 8.338, 18.007], [3.84, 4.891, 19.247], [9.363, 8.028, 14.117], [7.474, 7.556, 22.185], [3.973, 6.182, 23.656], [4.326, 8.858, 16.198], [4.176, 3.481, 17.822], [2.225, 10.14, 23.29], [3.976, 8.99, 23.716], [9.223, 0.892, 21.706], [5.54, 0.825, 19.632], [5.676, 2.057, 18.026], [7.493, 1.782, 20.021], [3.987, 2.154, 20.054], [7.515, 4.647, 19.979], [7.456, 3.226, 18.47], [3.975, 0.932, 23.66], [2.225, 8.673, 21.898], [6.046, 9.739, 18.534], [5.725, 6.149, 21.704], [2.31, 6.155, 19.633], [3.974, 2.307, 22.189], [9.224, 3.418, 21.9], [5.725, 4.892, 23.285], [7.472, 3.742, 23.715], [3.973, 7.559, 22.187], [0.837, 3.87, 17.373], [7.474, 8.99, 23.712], [4.063, 8.7, 18.319], [3.9, 10.129, 19.782], [0.476, 3.739, 23.715], [10.46, 5.096, 16.113], [5.726, 10.141, 23.289], [9.226, 8.669, 21.897], [0.472, 6.18, 23.665], [9.406, 0.751, 19.587], [4.059, 7.364, 20.076], [9.228, 6.142, 21.704], [2.242, 0.955, 19.492], [2.219, 6.147, 21.706], [3.975, 3.742, 23.715], [0.382, 7.292, 19.968], [0.671, 8.758, 18.438], [0.474, 7.553, 22.19], [2.323, 7.461, 18.134], [5.786, 5.949, 19.549], [8.808, 1.585, 17.777], [0.475, 8.989, 23.716], [7.474, 6.183, 23.656], [4.968, 3.767, 15.771], [2.224, 4.891, 23.288], [7.473, 2.305, 22.19], [7.512, 7.226, 19.996], [7.475, 8.533, 16.112], [0.475, 2.304, 22.189], [5.724, 3.424, 21.894], [7.919, 3.596, 16.261], [5.996, 4.571, 18.033], [0.406, 2.073, 19.996], [5.727, 0.898, 21.708], [9.225, 4.89, 23.289], [0.472, 0.93, 23.66], [7.498, 5.855, 15.144], [5.621, 7.262, 18.061], [9.271, 4.135, 18.241], [2.364, 2.404, 18.044], [2.138, 8.538, 14.511], [0.661, 0.339, 14.362], [0.094, 8.88, 16.482], [8.68, 6.574, 17.764], [0.355, 9.004, 14.716], [3.399, 3.864, 14.964], [3.661, 1.512, 12.744], [8.371, 1.262, 14.702], [4.074, 8.849, 14.402], [2.664, 2.263, 14.348], [2.633, 4.316, 16.488], [4.137, 0.037, 13.672], [0.862, 4.917, 19.108], [6.597, 4.18, 15.14], [8.954, 2.059, 16.093], [7.633, 7.687, 14.629], [0.259, 2.352, 15.878], [8.783, 5.33, 16.447], [0.408, 2.715, 13.239]]}, "structure_after_r2SCAN": {"cell_angstrom": [10.5, 10.5, 29.0], "elements": "O Si O O O O O O O O O O O Si Si Si O O Si Si O O O O Si Si O Si Si O Si O Si O O O O Si O Si Si O O O Si O O O O O Si O O O O O O O Si O Si O Si O O Si Si Si Si O O O O Hf O O O Hf O O O Hf O O Hf O O Hf Hf O O Hf O O O O Hf O O O O Hf Hf O Hf O Hf Hf O Hf O O O Hf O O Hf O O Hf O O O Hf Hf O Hf O O O O Hf Hf O O Hf O O O O O Hf O O O O O O O O O Nb Al Al O Nb O O O O Al Al Al O Al O", "tags": "1001100011101111001100100000111001101100011111010110100111100001110011001211212221112211222111111221212222212112122211212211211122122112211122211111111111111111111111", "positions_angstrom": [[8.309, 9.304, 11.907], [8.002, 7.991, 6.169], [7.133, 3.147, 7.54], [7.794, 6.727, 9.699], [1.314, 5.119, 10.49], [8.863, 3.274, 5.632], [6.727, 7.056, 5.783], [1.797, 2.548, 8.619], [10.031, 7.168, 11.31], [4.812, 2.728, 11.907], [3.54, 6.145, 11.055], [3.029, 1.208, 6.705], [0.614, 9.511, 11.787], [6.753, 9.727, 12.153], [10.042, 3.168, 11.954], [3.182, 6.233, 12.624], [7.755, 9.486, 5.508], [6.931, 1.698, 5.284], [5.302, 3.485, 10.558], [1.218, 2.086, 14.352], [6.109, 5.636, 7.916], [7.339, 0.576, 7.644], [0.087, 2.694, 10.54], [2.779, 5.827, 8.521], [5.842, 5.8, 6.328], [6.678, 1.872, 8.411], [9.803, 2.257, 8.088], [6.895, 0.259, 6.085], [4.54, 9.035, 9.76], [1.551, 6.449, 12.735], [0.457, 5.887, 11.655], [10.271, 7.116, 8.3], [10.006, 3.238, 6.77], [3.038, 9.224, 10.469], [6.51, 2.481, 9.932], [5.298, 10.439, 6.087], [5.998, 5.003, 10.474], [7.667, 1.959, 13.312], [10.113, 4.796, 7.216], [2.876, 5.554, 6.921], [8.895, 7.682, 8.959], [6.77, 0.744, 12.709], [8.727, 2.296, 12.142], [5.671, 9.642, 10.886], [9.719, 8.763, 11.3], [2.441, 0.976, 11.718], [8.03, 8.326, 7.754], [3.832, 3.836, 9.855], [1.516, 6.285, 6.336], [6.413, 8.698, 13.441], [1.815, 10.283, 10.861], [4.183, 9.732, 8.253], [6.923, 3.341, 13.641], [0.881, 2.665, 6.12], [4.234, 6.1, 6.198], [9.405, 8.995, 9.744], [4.141, 7.391, 13.208], [3.543, 4.888, 13.38], [2.87, 5.149, 9.968], [3.01, 3.944, 6.728], [10.464, 6.344, 6.877], [6.355, 4.455, 5.513], [4.367, 0.51, 7.291], [9.857, 4.773, 12.086], [0.929, 0.38, 9.611], [6.243, 6.244, 9.424], [2.219, 2.569, 7.039], [7.271, 3.165, 5.928], [0.46, 1.902, 9.221], [5.207, 7.551, 9.502], [9.401, 7.14, 5.87], [5.075, 1.674, 8.193], [9.379, 9.761, 18.452], [9.531, 10.485, 23.043], [2.537, 10.31, 17.732], [0.929, 10.466, 19.637], [6.031, 9.021, 21.65], [9.514, 6.101, 19.323], [2.531, 1.244, 21.463], [2.532, 3.77, 21.652], [7.782, 1.278, 23.419], [7.763, 8.674, 17.768], [4.129, 5.231, 19.046], [9.533, 8.199, 13.913], [7.78, 7.903, 21.94], [4.279, 6.529, 23.411], [4.583, 9.065, 16.013], [4.444, 3.782, 17.66], [2.532, 10.486, 23.045], [4.282, 9.337, 23.471], [9.529, 1.239, 21.46], [5.851, 1.152, 19.385], [5.981, 2.38, 17.798], [7.785, 2.128, 19.81], [4.294, 2.506, 19.788], [7.812, 4.999, 19.756], [7.735, 3.563, 18.266], [4.281, 1.279, 23.415], [2.531, 9.02, 21.652], [6.354, 10.064, 18.31], [6.032, 6.496, 21.458], [2.598, 6.485, 19.392], [4.281, 2.654, 21.944], [9.531, 3.764, 21.655], [6.031, 5.238, 23.04], [7.778, 4.089, 23.47], [4.28, 7.905, 21.942], [1.084, 4.15, 17.168], [7.78, 9.337, 23.466], [4.368, 9.014, 18.102], [4.197, 10.474, 19.538], [0.782, 4.086, 23.47], [10.716, 5.332, 15.859], [6.032, 10.488, 23.043], [9.533, 9.016, 21.652], [0.778, 6.527, 23.42], [9.703, 1.076, 19.368], [4.354, 7.702, 19.839], [9.534, 6.488, 21.459], [2.534, 1.26, 19.246], [2.525, 6.493, 21.461], [4.282, 4.088, 23.469], [0.685, 7.638, 19.733], [0.973, 9.085, 18.188], [0.781, 7.899, 21.945], [2.625, 7.791, 17.904], [6.081, 6.282, 19.315], [9.07, 1.915, 17.601], [0.782, 9.336, 23.471], [7.78, 6.53, 23.411], [5.2, 4.016, 15.592], [2.531, 5.237, 23.043], [7.78, 2.652, 21.945], [7.826, 7.574, 19.753], [7.728, 8.854, 15.879], [0.782, 2.651, 21.944], [6.031, 3.771, 21.649], [8.168, 3.871, 16.053], [6.268, 4.896, 17.816], [0.699, 2.417, 19.741], [6.034, 1.245, 21.463], [9.531, 5.236, 23.043], [0.779, 1.276, 23.415], [7.7, 6.109, 14.974], [5.936, 7.59, 17.841], [9.539, 4.484, 18.0], [2.634, 2.692, 17.808], [2.333, 8.714, 14.35], [0.838, 0.526, 14.262], [0.318, 9.024, 16.256], [8.966, 6.892, 17.513], [0.55, 9.173, 14.482], [3.614, 4.048, 14.826], [3.723, 1.634, 12.678], [8.485, 1.441, 14.621], [4.27, 8.993, 14.235], [2.856, 2.417, 14.27], [2.891, 4.623, 16.328], [4.283, 0.172, 13.525], [1.14, 5.262, 18.869], [6.822, 4.432, 14.961], [9.158, 2.318, 15.91], [7.813, 7.912, 14.456], [0.458, 2.585, 15.736], [9.05, 5.604, 16.227], [0.622, 2.877, 13.118]]}, "run_times": ["melt and quench of 2 cells with the learned potential PET-MAD, 64 runs (166 atoms): 2,433 to 7,485 s each on 4 vCPUs (AMD EPYC, Intel Xeon).", "r²SCAN relaxation, 128 runs (166 atoms): 93 to 1,123 s each on 16 vCPUs (AMD EPYC, Intel Xeon).", "HSE06 single point, 4 runs (166 atoms): 483 to 681 s each on 16 vCPUs (AMD EPYC)."]}